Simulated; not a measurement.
{"material": "Ce(001) on YOF(0001) (rhombohedral oxyfluoride structure)", "family": "metal films on oxides and halides", "design": {"metal": "Ce(001)", "substrate": "YOF(0001)"}, "method": "The DFT code. r²SCAN+rVV10 with PAW at 450 eV, with spin where the film is Fe, Co, Ni or Cr. A film of four planes (six for Ga, Sb and Bi) is strained to share a cell with the ceramic's slab, usually of up to 140 atoms. PET-MAD picks the best of 16 placings, and DFT relaxes the ceramic's upper half and the film's two nearest planes, with the rest of the film rigid. Barriers use the bulk's HSE06 band edges. Each material's crystal, surface energy and band edges were calculated once beforehand, and aren't among a design's timed runs.", "check_against_measurements": {"summary": "The work of adhesion was compared with published wetting, mostly read at second hand (Harding 1970, Ogino 1973, Li 1992, Gladkikh 2015, and others). Nearly all is of liquid drops, whose works were divided by 0.78, the median ratio of the liquids' measured tensions to the calculated surface energies. On 46 pairs, changes were 0.73 J/m² off, against 0.84 for predicting none, but changes of substrate alone were no better than predicting none, and Fe, Co and Ni on silica came out about 1 J/m² too low. So the least change is supported only for a change of metal. A single contact angle, fitted to all pairs, does better, at 0.60. Pairs that reacted in the laboratory were left out, though some are allowed here, such as Ti on MgO. The angle was not scored, and the height and the barrier are unchecked. Three pairs that were found later, on Y₂O₃ and BaTiO₃, were missed by 0.4 to 0.6 J/m², and leave those figures nearly as they are. Only 16 of the listed crystals were compared, so the rest are unchecked, as are films of Sb, Bi and compounds.", "properties": {"work of adhesion": {"bar": "missed, with an error in a change of 0.73 J/m² where at most 0.45 was allowed, and 73% of signs right where 80% were needed", "least_change_taken_as_resolved": "0.8 J/m²"}}, "failed": {"a work of adhesion's change between two substrates": "an error in a change of 0.68 J/m², against a bar of 0.45 and 0.60 for predicting no change"}}, "no_result": "A structure did not settle.", "run_times": ["search of a film's placings with PET-MAD (116 atoms): 133 s on 16 vCPUs (AMD EPYC).", "r²SCAN+rVV10 relaxation of a slab, 8 runs (32 to 116 atoms): 3,275 to 6,152 s each on 16 vCPUs (AMD EPYC, Intel Xeon).", "r²SCAN+rVV10 relaxation of a slab (84 atoms): 76 s on 16 vCPUs (Intel Xeon)."]}